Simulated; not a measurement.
{"formula": "AgNb3O8", "space_group": "Ibam", "property": "point defect", "of": {"defect": "F on O's site", "site": ["O", "8j", 0.0125, 0.1682, 0]}, "method": {"name": "HSE06 supercell at one k-point, with the atoms held where r²SCAN left them after a search in PBEsol, and corrected for its size", "program": "VASP 6.6.1, with our DFT code for the band gap and the permittivities, and pydefect 0.10.1 for the correction", "known_error": "Twenty donors' levels were 0.13 eV from measured ones on average, but the eight deeper than 0.1 eV were 0.3 off and the worst 1.2."}, "notes": ["Only the nearest neighbours are listed, so longer bonds may be left out.", "In such a compound of Nb, HSE06's gap may be too wide as well as too narrow, and the levels' depths err with it.", "The remaining notes are on the crystal's structure and ground state.", "The measured crystal that matches it was made under high pressure, and may be only metastable at normal pressure.", "A real form can lie above another if it is made at high pressure or temperature. DFT can also misrank two forms, as r²SCAN puts rutile above anatase, and hcp Co above bcc.", "r²SCAN puts Cu's and Ag's filled d levels too high, so such a compound's gap is typically 0.8 to 1.5 eV too narrow, and can close."], "values": {"host_band_gap_eV": 3.04, "stable_charges": [1, 0], "further_charges_may_be_stable": true, "transition_levels": [{"charges": "+1/0", "above_valence_band_eV": 2.65, "below_conduction_band_eV": 0.39}]}, "structure": {"cell": {"a": 7.399, "b": 10.355, "c": 7.049}, "sites": [["Ag", "4a", 0, 0, 0.25], ["Nb", "4b", 0.5, 0, 0.25], ["Nb", "8j", 0.245, 0.2338, 0], ["O", "8j", 0.0125, 0.1682, 0], ["O", "8j", 0.1094, 0.5746, 0], ["O", "16k", 0.1925, 0.3581, 0.1994]], "relaxed_in": "r²SCAN", "starting_structure": "a measured one from the Crystallography Open Database"}, "ground_state": {"method": "r²SCAN", "program": "our DFT code", "energy_above_hull_meV_per_atom": 9, "magnetic_order": "none"}, "notes_on_the_results": {"notes": ["Charges from +1 to −1 were calculated, in a supercell of 96 atoms whose images lie 10.2 Å apart. There, at one k-point, VASP relaxed ten defect structures with PBEsol, and then, with r²SCAN, the best at each charge that the defect held. A relaxation stops, often at its first step in the second functional, once it is predicted to gain under 4 meV more in the first or 8 meV in the second, and that gain is counted. One that runs out of steps may have up to 50 meV left. The size correction (after Kumagai and Oba) uses a static permittivity of 24 to 75 by axis. Of three sites it is on the one that is lowest at a charge of +1, by 0.04 and 0.48 eV in PBEsol. Its other charges were started only there, and on another site its levels may differ.", "VASP then ran HSE06 on two of the defect's structures and on the perfect cell, with the atoms held. Those are the states that were stable in r²SCAN or might become so, and the hybrid hasn't tested any other charge. The valence-band top is the perfect cell's highest level, moved by r²SCAN's step from its k-point to the true top, and the gap of 3.0 eV is HSE06's by our DFT code.", "As the Fermi level rises through the gap, the defect's charge goes from +1 to 0. (+1/0) lies 2.65 eV above the valence-band top and 0.39 eV below the conduction-band bottom. No negative state was found to be stable in the gap (but no starting structure put a second electron into the first one's distortion).", "Counting from the valence-band top, the study from r²SCAN's energies, in the same gap, has (+1/0) at 2.69 eV. Not all of that study's levels are settled.", "At a charge of +1, it has 2 Nb at 2.15 to 2.24 Å and 2 Ag at 2.55 Å, where O had 2 Nb at 1.85 to 2.22 Å and 2 Ag at 2.48 Å. At a charge of 0, with one unpaired electron and 54% of the atoms' spin on two Nb, it has 2 Nb at 2.17 to 2.24 Å and 2 Ag at 2.53 Å, where O had 2 Nb at 1.85 to 2.22 Å and 2 Ag at 2.48 Å.", "At a charge of 0, HSE06 leaves a force of 0.7 eV/Å, net of any in the perfect cell, on an atom, so that state might gain up to some tenths of an eV by relaxing. The study in r²SCAN traps an electron 0.35 eV from the conduction-band bottom, at a charge of 0. Methods can differ by half an eV or more on such a carrier, even on one structure.", "The remaining notes are on the crystal's structure and ground state.", "The crystal lies 9 meV per atom above another structure of this formula, one built by analogy with a form of AgTa₃O₈, in space group P2_1/c."]}, "run_times": {"this_property": ["Our DFT code, r²SCAN single point (24 atoms, 45 k-points): 9 s on 4 vCPUs (Intel Xeon).", "Our DFT code, HSE06 single point with band energies (24 atoms, 45 k-points, bands at 2 k-points): 2.2 min on 16 vCPUs (Intel Xeon).", "Our DFT code, r²SCAN single point with band energies (24 atoms, 4×4×4 k-mesh, bands at 4 k-points): 19 s on 4 vCPUs (Intel Xeon).", "Our DFT code, r²SCAN DFPT Γ-point phonons, permittivity and Born charges with their ground state (24 atoms, 72 k-points, 192-point k-mesh for the field's response in a reduced basis): 39 min on 16 vCPUs (Intel Xeon).", "pydefect, finite-size charge corrections, 14 runs: 2 to 7 s each on 4 vCPUs (AMD EPYC), summing to 54 s.", "Its runs, timed or not, include those on the perfect crystal, and the semilocal search for the defect's structures."]}}